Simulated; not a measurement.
{"formula": "Mg2Rh6N", "space_group": "Fm-3m", "property": "orbital make-up of the electronic states", "method": {"name": "r²SCAN, with Löwdin's projections of the states", "program": "our DFT code", "known_error": "In our tests on 61 crystals, our DFT code and VASP agreed within 0.05 eV on a centre and 1 point on a share nine times in ten, but another choice of orbitals often changes a share by 10 to 60% of itself, and typically moves a centre by 0.1 eV, or by 0.3 for an early metal's d and 0.7 for a metal's p."}, "notes": ["Our DFT code projects the states on free atoms' orbitals, made orthogonal by Löwdin's method, and our own script averages over energy, so counts and shares are approximate.", "A shell's centre is the mean energy of the middle 80% of its filled states, over all its element's atoms, and its marks are the means around their 10% and 90% points. Its count includes its share of the bonds, so a formally empty shell has one too.", "What a shell has below the lowest energy that is counted, as in the 2s bands of N, O and F, is left out, so its count can be short.", "Energies are from the Fermi level, and states are counted down to −12 eV. A shell may have gaps between its marks, so its centre is a mean and needn't be a level. Weight in a distant band can pull a mark far out, and the centre too.", "Densities of states are of both spins, and are converged to about 5%, except beside narrow peaks and in dips. Those at the Fermi level are averaged over about 0.1 eV, so beside a steep edge they take in its tail.", "The rest of the states lies in shells that aren't named, such as most elements' outer s, or in no orbital, as between the atoms. Most metals' empty p shells aren't projected on, so their neighbours' counts and shares take in part of that weight."], "values": {"filled_shells": {"Rh 4d": {"electrons_per_atom": 8.3, "centre_eV": -2.64, "lower_mark_eV": -5.0, "upper_mark_eV": -0.8}, "N 2p": {"electrons_per_atom": 3.9, "centre_eV": -7.24, "lower_mark_eV": -8.1, "upper_mark_eV": -2.4}}, "states_at_the_fermi_level_per_eV_per_atom": 0.66, "mean_states_per_eV_per_atom_in_ranges_from_the_fermi_level": {"−1.5 to 0 eV": 1.16, "−0.3 to 0 eV": 0.6, "0 to 0.3 eV": 0.74, "0 to 1.5 eV": 0.46}, "shares_at_the_fermi_level_percent": {"Rh 4d": 81, "N 2p": 3, "the rest": 16}, "states_at_the_fermi_level_per_eV_per_atom_of_its_element": {"Rh 4d": 0.8, "N 2p": 0.17}}, "structure": {"cell": {"a": 7.855}, "sites": [["Mg", "8c", 0.25, 0.25, 0.25], ["Rh", "24e", 0.2568, 0, 0], ["N", "4a", 0, 0, 0]], "relaxed_in": "r²SCAN", "starting_structure": "a calculated one from the Alexandria database"}, "ground_state": {"method": "r²SCAN", "program": "our DFT code", "energy_above_hull_meV_per_atom": 56, "magnetic_order": "none"}, "notes_on_the_results": {"notes": ["Within 1.5 eV of the Fermi level the density of states, per eV and atom and averaged over about 0.1 eV, is highest (2.09) at −1.05 eV. It stays above half of that from −1.73 to −0.68 eV, which reaches beyond those 1.5 eV. Within 1.5 eV of the Fermi level it is lowest (0.027) at +0.95 eV."]}, "run_times": {"this_property": ["Our DFT code, r²SCAN single point with density of states (9 atoms, 8×8×8 k-mesh, 15×15×15 k-mesh for the density of states): 27 s on 4 vCPUs (AMD EPYC)."]}}